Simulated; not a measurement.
{"step": "CNC(CH3)NC* + O* → CNC(CH2)NC* + OH*", "face": "Ni(111)", "about": "Part of a network of reactions for the thermal atomic layer deposition of Ni on itself. The slab was cut from the crystal at rev-vdW-DF2's lattice (a = 3.497 Å), and is 6.1 Å thick, with its lowest 50% of atoms held. It's a magnet in rev-vdW-DF2, with up to 0.7 μB on an atom, and the learned potentials that proposed its structures take no spin. In rev-vdW-DF2's tests of this slab with Cl, CO and an adatom, a finer k-mesh than the energies' moved an energy of adsorption by up to 0.01 eV (0.8%), a wider cell (where the site was the same) by 0.007 eV (0.4%), and more held layers by 0.01 eV (0.6%), where the percentages are of those energies' mean size. r²SCAN+rVV10 makes the clean slab a stronger magnet than rev-vdW-DF2 does (0.81 μB an atom against 0.65), and can stand apart on it: counted from CH₄ and H₂, it puts a C atom 0.48 eV higher, against at most 0.13 on the pure metals without spin.", "method": "Plane-wave PAW DFT in our DFT code. rev-vdW-DF2 made the structures and vibrations, from starts that learned potentials proposed, and r²SCAN+rVV10, optB88-vdW and RPBE are single points on those structures. optB88-vdW is close kin to rev-vdW-DF2, so their agreement shows little, and RPBE has no dispersion, so it binds large fragments too weakly. A star marks what is adsorbed. Each fragment is alone in its cell on a clean face, where a film that grows is crowded and rough. Energies are electronic, with no zero-point energy unless they say so. The slab is Ni64, with its lowest 32 atoms held, in a cell of 0.85 nm² by 25 Å, with a dipole correction. Its k-mesh is 2×2 shifted for structures and 3×3 shifted for energies, which are extrapolated from a Gaussian smearing of 0.2 eV. Each energy had a search for lower electronic states. rev-vdW-DF2's also tested for a magnet, and the other methods have spin only where it found one. Wavenumbers are with the slab held still, so by the reduced mass the stretch of a bond to one of its atoms is too low, by up to about half where that atom is much the lighter. Reactants and products are each at their lowest found, and apart, from runs that aren't among those timed here. Atoms count as bonded within 1.22 times the sum of their covalent radii plus 0.1 Å, and hollows of different stacking aren't told apart.", "search": "The learned potential PET-MAD began 18 scans and 40 guesses with the bonds half made, and refined the lowest, which it also tried at 24 other places. Another learned potential climbed from 32 copies of the lowest tops. DFT tried 3 of the lowest paths, and a lower one may exist. Moves between sites and conformers are taken to be faster than the step. One calculator jumped between all these structures, which is the likely cause of any warning on its trajectory's energy.", "known_errors": ["Against 15 barriers of small molecules on Ru, Rh, Ir and NiAl, derived from measurements (three are those of functionals that match molecular beams, one of them RPBE), the mean absolute error was 0.41 eV (46% of the mean size) in rev-vdW-DF2, 0.50 (55%) in r²SCAN+rVV10, 0.35 (39%) in optB88-vdW and 0.16 (18%) in RPBE. On average rev-vdW-DF2 put the 7 from the gas 0.56 eV (77%) too low, the 5 splittings on the surface 0.29 eV (31%) too low and the 3 recombinations 0.28 eV (22%) too high. In rev-vdW-DF2, 29 differences between them of over 0.2 eV (0.87 on average) were 58% off, and 86% had the right sign. So rev-vdW-DF2 missed our pass mark (0.2 eV and 25%, with differences under 50% off and 85% right in sign). RPBE met it. Trends between faces are barely tested. No measured case had a halogen, a precursor or a large ligand, or was on Mo or a silicide.", "A random 162 steps were searched again on PET-MAD alone, about three times as hard and from another seed. In rev-vdW-DF2 its top was over 0.1 eV lower (about 14% of a typical barrier) in 24, and that much higher in 11. Only 10 of the lower ones were converged saddles that lead to the products, and those were at most 0.5 eV lower.", "As a test of the program alone, VASP made r²SCAN+rVV10 single points on the same structures for 1099 steps of smaller fragments without spin. Its barriers differed from our DFT code's by a mean 0.004 eV (0.6% of their mean size), and by at most 0.03."], "outcome": "The top is a saddle that was converged on DFT's forces, with a negative curvature along its mode. DFT relaxations from its two sides gave the structures before and after it. Those could stop at 0.05 eV/Å, so either may be a shelf and no true minimum.", "top_above_the_reactants_eV": {"rev-vdW-DF2": 1.38, "r²SCAN+rVV10": 1.25, "optB88-vdW": 1.4, "RPBE": 1.68, "range": "0.43 eV, 30% of their mean size (0.15 eV without RPBE)"}, "reaction_energy_eV": {"rev-vdW-DF2": 0.86, "r²SCAN+rVV10": 0.67, "optB88-vdW": 0.84, "RPBE": 0.94, "range": "0.27 eV, 33% of their mean size (0.19 eV without RPBE)", "signs": "agree"}, "rates": {"about": "By transition-state theory, at kT/h over the highest in free energy of the top and the two sides, with no tunnelling, diffusion or count of equivalent paths. Where two fragments meet, a constant is per site, and is to be multiplied by both coverages. The adsorbate's atoms vibrate harmonically on a rigid slab, with imaginary modes and those under 50 cm⁻¹ raised to that, which understates the entropy of what is loosely bound.", "°C": [200, 300, 400], "forward": {"rev-vdW-DF2_zero_point_change_to_the_top_eV": -0.16, "rev-vdW-DF2_prefactor_over_the_top_at_300_°C_per_s": "9.0e+11", "log10_rate_constant_per_s": {"rev-vdW-DF2": [-1.0, 1.3, 2.9], "r²SCAN+rVV10": [0.3, 2.4, 3.8], "optB88-vdW": [-1.2, 1.1, 2.8], "RPBE": [-4.2, -1.4, 0.7], "range": [4.5, 3.8, 3.1], "range_without_RPBE": [1.5, 1.3, 1.0]}}, "backward": {"rev-vdW-DF2_zero_point_change_to_the_top_eV": -0.12, "rev-vdW-DF2_prefactor_over_the_top_at_300_°C_per_s": "9.2e+11", "log10_rate_constant_per_s": {"rev-vdW-DF2": [7.7, 8.4, 9.0], "r²SCAN+rVV10": [7.0, 7.9, 8.5], "optB88-vdW": [7.3, 8.1, 8.6], "RPBE": [5.4, 6.5, 7.3], "range": [2.3, 1.9, 1.7], "range_without_RPBE": [0.7, 0.5, 0.5]}}}, "in_rev-vdW-DF2": {"apart": {"CNC(CH3)NC*": "C to 3 Ni (×2)", "O*": "O to 3 Ni", "CNC(CH2)NC*": "C to 3 Ni (×2)", "OH*": "O to 3 Ni"}, "along_the_path": {"before": {"eV_against_the_top_on_the_structures_mesh": -1.37, "parting_C4–H7_Å": 1.1, "forming_H7–O10_Å": 4.62, "bonded": "C to 3 Ni (×2); O to 3 Ni"}, "top": {"eV_against_the_top_on_the_structures_mesh": 0.0, "parting_C4–H7_Å": 1.49, "forming_H7–O10_Å": 1.2, "bonded": "C to 3 Ni (×2); O to 3 Ni"}, "after": {"eV_against_the_top_on_the_structures_mesh": -0.46, "parting_C4–H7_Å": 4.31, "forming_H7–O10_Å": 0.97, "bonded": "C to 3 Ni (×2); O to 3 Ni"}}, "at_the_top": {"bonds_to_the_slab_Å": {"C1–Ni(s)": [1.86, 1.93, 1.94], "C9–Ni(s)": [1.9, 1.92, 1.92], "O10–Ni(s)": [1.9, 1.93, 1.93]}, "own_bonds_Å": {"C1–N2": 1.27, "N2–C3": 1.38, "C3–C4": 1.4, "C3–N8": 1.38, "N8–C9": 1.28, "H7–O10": 1.2}, "bader_charge_e": -1.43, "bader_charges_e": {"C1": 0.32, "N2": -1.18, "C3": 0.86, "C4": -0.12, "N8": -1.18, "C9": 0.3, "O10": -0.99}, "work_function_eV": {"clean": 5.33, "with_it": 5.11}, "d_band_centre_of_the_bonded_atoms_when_clean_eV": -1.46, "moment_of_the_cell_μB": {"clean": 41.45, "with_it": 39.15}, "largest_move_of_a_slab_atom_Å": 0.2, "wavenumbers_cm-1": "1333i 138 146 187 262 297 313 317 354 375 390 427 432 538 550 588 642 683 862 905 942 1159 1179 1187 1352 1434 1493 1572 3040 3137", "structure_Å": "C1 0.00 0.00 1.30; N2 -0.35 0.31 2.48; C3 -1.66 0.28 2.92; C4 -2.17 1.40 3.59; H5 -1.45 2.04 4.10; H6 -3.17 1.32 4.02; H7 -2.37 2.24 2.38; N8 -2.49 -0.71 2.47; C9 -2.42 -1.27 1.32; O10 -2.45 2.79 1.32; Ni(s) 1.27 -0.69 0.13; Ni(s) 0.07 1.45 0.01; Ni(s) -1.18 -0.72 -0.04; Ni(s) -2.45 -2.80 0.19; Ni(s) -3.72 -0.70 0.03; Ni(s) -1.18 3.60 0.11; Ni(s) -2.48 1.44 -0.01; Ni(s) -3.72 3.59 0.12"}}, "run_times": ["a search for a fragment's poses with the learned potential PET-MAD (73 atoms): 825 s on 16 vCPUs (Intel Xeon).", "a search for a step's saddles with the learned potential PET-MAD (74 atoms): 665 s on 16 vCPUs (AMD EPYC).", "rev-vdW-DF2 search for a saddle and its ends in our DFT code, with the learned potential PET-MAD choosing the steps (74 atoms): 1,299 s on 16 vCPUs (AMD EPYC).", "rev-vdW-DF2 relaxation of a slab in our DFT code (64 atoms): 78 s on 16 vCPUs (AMD EPYC).", "rev-vdW-DF2 single point on a slab in our DFT code, with a search for lower electronic states, 3 runs (64 to 74 atoms): 123 to 269 s each on 16 vCPUs (AMD EPYC, Intel Xeon).", "r²SCAN+rVV10 single point on a slab in our DFT code, with a search for lower electronic states, 2 runs (64 to 74 atoms): 859 to 2,424 s each on 16 vCPUs (AMD EPYC, Intel Xeon).", "optB88-vdW single point on a slab in our DFT code, with a search for lower electronic states, 2 runs (64 to 74 atoms): 212 to 463 s each on 16 vCPUs (AMD EPYC, Intel Xeon).", "RPBE single point on a slab in our DFT code, with a search for lower electronic states, 2 runs (64 to 74 atoms): 187 to 472 s each on 16 vCPUs (Intel Xeon).", "searches for saddles and their ends with a learned potential, and not DFT (74 atoms): 13 s on one shared H100.", "rev-vdW-DF2 force constants of an adsorbate by finite differences in our DFT code, 2 runs (74 atoms): 2,137 to 2,408 s each on 16 vCPUs (Intel Xeon)."]}